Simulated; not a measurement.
{"formula": "BaSrCuTe3", "space_group": "Cmcm", "property": "band gap", "method": {"name": "HSE06, without phonons or spin–orbit coupling", "program": "dft", "known_error": "In our tests HSE06 closed several narrow gaps, of up to 0.3 eV, and an optical one of 0.75 eV. A zero can also be false where the real crystal has a lower symmetry."}, "notes": ["The calculation keeps the crystal's symmetry, so it could miss a gap that needs orbitals or charges to order, or atoms to pair."], "values": {"band_gap_eV": 0.0, "band_gap_with_spin_orbit_eV": null}, "structure": {"cell": {"a": 4.571, "b": 13.893, "c": 12.552}, "sites": [["Ba", "4c", 0, 0.2556, 0.25], ["Sr", "4a", 0, 0, 0], ["Cu", "4c", 0, 0.5443, 0.25], ["Te", "4c", 0, 0.95, 0.25], ["Te", "8f", 0, 0.3457, 0.5765]], "relaxed_in": "r²SCAN+rVV10", "starting_structure": "a calculated one from the Alexandria database"}, "ground_state": {"method": "r²SCAN+rVV10", "program": "dft", "energy_above_hull_meV_per_atom": 97, "band_gap_eV": 0.0, "band_gap_with_spin_orbit_eV": 0.0, "magnetic_order": "none"}, "notes_on_the_results": {"notes": ["HSE06 with spin–orbit coupling wasn't run, since so plain a metal would have no gap with it either."]}, "run_times": {"this_property": ["HSE06 single point with band energies (12 atoms, 48 k-points, bands at 6 k-points): 49 s on 32 vCPUs (Intel Xeon).", "HSE06 single point (12 atoms, 48 k-points): 34 s on 32 vCPUs (Intel Xeon).", "Together these used 44 vCPU-minutes."]}}